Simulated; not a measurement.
{"formula": "AgBiF4", "space_group": "I4_1/amd", "property": "surface energy and band edges", "of": {"face": "(1 1 0)", "termination": "2 F, with AgBi at 0.09 Å beneath it as cut"}, "method": {"name": "r²SCAN on a slab, with HSE06 for the band edges that are marked so", "program": "dft", "known_error": "In our tests on ten faces, ionisation energies were on average 0.4 eV off in HSE06 and 0.8 in r²SCAN, and up to 1.1 and 1.7 too low (MgO), and seven faces' affinities 0.3 and 0.4 eV off on average, and up to 0.9 and 1.2; the surface energy is untested."}, "notes": ["The cut breaks 8.9 Ag–F (2.53 Å) and 8.9 Bi–F (2.38 Å) bonds per nm², for the two new faces together.", "The slab is bare and stoichiometric. A learned potential (PET-OMat) chose its cut and starting positions, from which r²SCAN relaxed it, with its middle held. A reconstruction may have been missed.", "The remaining notes are on the crystal's structure and ground state.", "r²SCAN puts Cu's and Ag's filled d levels too high, so such a compound's gap is typically 1 to 2 eV too narrow, and can close.", "With spin–orbit coupling a gap in r²SCAN is usually too narrow, so it needn't be nearer the real one than the gap without."], "values": {"surface_energy_J_per_m2": 0.45, "ionisation_energy_eV": 5.84, "electron_affinity_eV": 2.46, "ionisation_energy_hse06_eV": 6.87, "electron_affinity_hse06_eV": 2.09, "gap_at_face_eV": 3.38, "tensile_surface_stress_averaged_over_directions_N_per_m": 0.2, "outer_atoms_move_out_from_slab_middle_A": {"F": -0.18}}, "structure": {"origin_choice": 2, "cell": {"a": 5.708, "c": 11.148}, "sites": [["Ag", "4a", 0, 0.75, 0.125], ["Bi", "4b", 0, 0.25, 0.375], ["F", "16f", 0.2728, 0, 0]], "relaxed_in": "r²SCAN", "starting_structure": "a calculated one from the Open Quantum Materials Database", "slab": {"atoms": 60, "thickness_A": 20.2, "surface_cell": {"a": 6.88, "b": 6.88, "gamma": 108.2}}}, "ground_state": {"method": "r²SCAN", "program": "dft", "energy_above_hull_meV_per_atom": 17, "magnetic_order": "none"}, "notes_on_the_results": {"notes": ["The values leave out spin–orbit coupling, which takes the crystal's gap from 3.38 to 2.80 eV, and can move both band edges."]}, "run_times": {"this_property": ["The learned potential PET-OMat, first guess at the structure, which DFT may not use (12 atoms): 13 s on 4 vCPUs (AMD EPYC).", "The learned potential PET-OMat, screening and relaxations of candidate slabs, 3 runs (at most 128 atoms): from 63 s (1 face) to 7.2 min (12 faces) on 16 vCPUs (AMD EPYC), summing to 10 min.", "r²SCAN relaxation in a fixed cell, 6 runs (cell with vacuum): from 18 s (36 atoms, 9 k-points, 6 steps) to 87 s (48 atoms, 6 k-points, 8 steps) on 16 vCPUs, summing to 4.2 min.", "r²SCAN single point, 6 runs (cell with vacuum): from 8 s (48 atoms, 9 k-points) to 66 s (72 atoms, 9 k-points) on 16 vCPUs (AMD EPYC), summing to 2.7 min.", "r²SCAN single point, 6 runs: from 4 s (12 atoms, 54 k-points) to 19 s (48 atoms, 4 k-points, cell with vacuum) on 4 vCPUs (AMD EPYC), summing to 69 s.", "r²SCAN single point with band energies, 3 runs (cell with vacuum): from 26 s (60 atoms, 9 k-points, bands at 20 k-points) to 3.2 min (96 atoms, 8 k-points, bands at 18 k-points) on 16 vCPUs, summing to 4.4 min.", "r²SCAN single point with band energies, 2 runs (12 atoms, bands at 1 k-point): 3 s (32 k-points) and 3 s (75 k-points) on 4 vCPUs (AMD EPYC).", "HSE06 single point with band energies (12 atoms, 32 k-points, bands at 2 k-points): 12 s on 16 vCPUs (Intel Xeon).", "HSE06 single point, 3 runs (cell with vacuum): from 19 s (36 atoms, 4 k-points) to 66 s (72 atoms, 3 k-points) on 16 vCPUs (AMD EPYC), summing to 2.1 min.", "Together these used 6.4 vCPU-hours.", "These runs were for 3 cuts of its faces together."]}}